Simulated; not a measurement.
{"property": "binding energies and charge levels of a defect pair", "host": "3C-SiC", "formula": "SiC", "space_group": "F-43m", "defect": "a vacancy of C next to an interstitial H", "symbol": "v_C–H_i", "method": "The defects' values and the gaps are calculated by DFT, and not measured. The main ones are the hybrid HSE06's, with r²SCAN's beside them where those were obtained. The program is the DFT code, a plane-wave PAW code, at 420 eV, with one mean-value k-point in each supercell. In every functional the cell is held at r²SCAN's lattice, and the host's sites and the distances between them are r²SCAN's. At each charge r²SCAN relaxed many starts in the small cell (sites, bonds made or broken, spins and random moves), and the best of those in the main cell. HSE06 then relaxed the best few at the charges that might be stable, with further starts where a carrier might settle on one atom. In the main cell the lowest states' energies add r²SCAN's change from that k-point to a 2×2×2 mesh. Charged cells have Kumagai and Oba's correction (Phys. Rev. B 89, 195205), by our own code, with the static permittivity. Band edges are the perfect crystal's in the same functional, a hybrid's from a coarse mesh plus r²SCAN's change to a fine one, and they aren't shifted to the measured gap. As a check of the size, r²SCAN's lowest structures were relaxed again in the large cell. There is no spin–orbit coupling, dispersion term or vibrational energy. Each run's spin is collinear and fixed. Open shells with no net spin were tried only on dangling bonds in a covalent crystal, or where some moments had turned over by themselves. Holes on separate anions were mostly tried only with parallel spins, so their net spin is undecided.", "known_error": "Against 60 measured levels of pairs, most of them in Si and none a deep one in an oxide, this method's HSE06 missed by 0.09 eV on average and by at most 0.42, so close levels or spins may be in the wrong order, and 14 of the 60 came out metastable or at or beyond a band's edge. Against 18 measured binding energies HSE06 missed by 0.21 eV on average and by at most 0.74, nearly always binding too strongly. Other functionals' values weren't checked against measurements. Levels in wide-gap oxides and nitrides are probably less sure, since they move with the share of exact exchange. The large cell moved about 95% of r²SCAN's levels and bindings by 0.09 eV or less, though it tends to move a layered host's further. Searching 61 defects again, with three times the random moves, found a lower state in HSE06 for 5 of them, by 0.2 to 0.5 eV, and at 7 of 183 stable charges.", "definitions": "The two parts are nearest neighbours of their kinds of site, and an interstitial lies beside its partner or on an atom beside it. A binding energy is the separate parts' energy less the pair's, so it's positive where they attract. At a fixed charge the parts share it in the cheapest way that their counted states allow, which may leave a hole (h⁺) or an electron (e⁻) to the crystal. At a given Fermi level each has its own stable charge, and electrons come and go at that level. A neutral defect is the lowest of its neutral state and its charged ones with their carriers given to the crystal, at the band's edge or self-trapped. Each charge has the lowest sites, shape and spin that were found for it, so a level may join states on unlike sites. Levels are thermodynamic. Stable charges, structures and unlabelled values are HSE06's. A level at or just beyond an edge is of a localised state, and may lie inside the real gap, above all where HSE06's is too narrow. Another functional's values are for the same charges, from its own valence band, and may lie outside its own gap. They're left out where no such state was obtained in it, or its lowest isn't counted. A state isn't counted if a carrier has over 30% of its weight spread on the far half of the atoms, so shallow, hydrogen-like levels are missing, and such a donor or acceptor shows as charged across the gap. Nor is one in which the host breaks down at an extreme charge, by joining its anions with more holes than the parts bring or by further atoms leaving their sites, though most that have a milder charge's shape do count, as do most pairs with v_O at +2. Such states weren't searched in full. A state's energy is its cell's less the perfect cell's, with its electrons exchanged at the valence band's top and no reservoir for its atoms. Its nearest atoms are in Å from its middle. An atom's moment is the spin in its share of the cell, which can be a neighbour's dangling bond's. A small v is a vacancy.", "notes_with_values_in_HSE06_unless_they_name_another_method": ["Some of these results are doubtful; see the notes after them."], "band_gap_eV": {"HSE06": 2.23, "r2SCAN": 1.71}, "binding_energies": {"at_fixed_charge": [{"reaction": "v_C(+2) + H_i(+1) → v_C–H_i(+3)", "binding_eV": {"HSE06": 0.8, "r2SCAN": 0.83, "r2SCAN_in_the_large_cell": 0.83}}, {"reaction": "v_C(+2) + H_i(-1) → v_C–H_i(+1)", "binding_eV": {"HSE06": 2.47, "r2SCAN": 2.43, "r2SCAN_in_the_large_cell": 2.45}}, {"reaction": "v_C(+1) + H_i(-1) → v_C–H_i(0)", "binding_eV": {"HSE06": 2.17, "r2SCAN": 2.11, "r2SCAN_in_the_large_cell": 2.12}}], "by_fermi_level_in_HSE06": [{"fermi_level": "the valence band's top", "reaction": "v_C(+2) + H_i(+1) → v_C–H_i(+3)", "binding_eV": {"HSE06": 0.8}}, {"fermi_level": "mid-gap", "reaction": "v_C(+2) + H_i(+1) + 2 e⁻ → v_C–H_i(+1)", "binding_eV": {"HSE06": 1.22}}, {"fermi_level": "the conduction band's bottom", "reaction": "v_C(0) + H_i(-1) → v_C–H_i(0) + e⁻", "binding_eV": {"HSE06": 1.76}}], "between_neutral_defects_in_HSE06": {"binding_eV": {"HSE06": 2.73}, "with_their_carriers_in_the_crystal": ["H_i(+1)"]}}, "stable_charges_in_HSE06": [3, 1, 0], "charge_transition_levels": [{"transition": "(+3/+1)", "above_valence_band_eV": {"HSE06": 0.9, "r2SCAN": 0.5, "r2SCAN_in_the_large_cell": 0.49}, "below_conduction_band_in_HSE06_eV": 1.32}, {"transition": "(+1/0)", "above_valence_band_eV": {"HSE06": 2.06, "r2SCAN": 1.62, "r2SCAN_in_the_large_cell": 1.62}, "below_conduction_band_in_HSE06_eV": 0.17}], "levels_of_metastable_charges_between": [{"transition": "(+3/+2)", "above_valence_band_eV": {"HSE06": 0.99, "r2SCAN": 0.52}, "below_conduction_band_in_HSE06_eV": 1.23}, {"transition": "(+2/+1)", "above_valence_band_eV": {"HSE06": 0.81, "r2SCAN": 0.48}, "below_conduction_band_in_HSE06_eV": 1.42}], "parts_alone": {"v_C": {"stable_charges_in_HSE06": [2, 1, 0], "charge_transition_levels": [{"transition": "(+2/+1)", "above_valence_band_eV": {"HSE06": 1.75, "r2SCAN": 1.3, "r2SCAN_in_the_large_cell": 1.29}, "below_conduction_band_in_HSE06_eV": 0.47}, {"transition": "(+1/0)", "above_valence_band_eV": {"HSE06": 1.82, "r2SCAN": 1.52, "r2SCAN_in_the_large_cell": 1.5}, "below_conduction_band_in_HSE06_eV": 0.41}]}, "H_i": {"stable_charges_in_HSE06": [1, -1], "charge_transition_levels": [{"transition": "(+1/-1)", "above_valence_band_eV": {"HSE06": 1.74, "r2SCAN": 1.29, "r2SCAN_in_the_large_cell": 1.29}, "below_conduction_band_in_HSE06_eV": 0.49}], "levels_of_metastable_charges_between": [{"transition": "(0/-1)", "above_valence_band_eV": {"HSE06": 1.11, "r2SCAN": 0.77}, "below_conduction_band_in_HSE06_eV": 1.12}]}}, "states": [{"method": "HSE06, with r²SCAN's change to the finer mesh in its energy", "charge": 3, "stable_for_fermi_levels_eV": [0.0, 0.9], "net_spin_μB": 0, "structure": "One H lies on a 4-fold site of C, with 1 Si at 1.78 Å.", "energy_eV": {"HSE06": 236.135}, "of_which_Kumagai_Oba_correction_eV": 1.201, "nearest_atoms": ["H -0.08 -0.08 -0.07", "Si -1.10 -1.10 -1.11", "Si 1.34 -1.19 1.33", "Si -1.19 1.34 1.33", "Si 1.35 1.35 -1.21"]}, {"method": "HSE06, with r²SCAN's change to the finer mesh in its energy", "charge": 2, "stable_for_fermi_levels_eV": null, "net_spin_μB": 1, "structure": "One H lies between the sites, with 1 Si at 1.54 Å. A 4-fold site of C is empty, 0.55 Å from the H. Its largest moments, in μB, are 0.18 on H, 0.13 on Si, 0.13 on Si and 0.12 on Si.", "energy_eV": {"HSE06": 237.13}, "of_which_Kumagai_Oba_correction_eV": 0.516}, {"method": "HSE06, with r²SCAN's change to the finer mesh in its energy", "charge": 1, "stable_for_fermi_levels_eV": [0.9, 2.06], "net_spin_μB": 0, "structure": "One H lies between the sites, with 2 Si at 1.61 to 1.69 Å. A 4-fold site of C is empty, 1.02 Å from the H.", "energy_eV": {"HSE06": 237.941}, "of_which_Kumagai_Oba_correction_eV": 0.116, "nearest_atoms": ["H 0.01 0.02 -0.51", "Si 1.14 1.14 -0.79", "Si -1.17 -1.17 -0.76", "Si 0.98 -1.03 1.72", "Si -1.03 0.98 1.72", "C -0.02 2.20 -1.73", "C 2.20 -0.02 -1.73", "C -2.21 0.00 -1.71", "C 0.00 -2.21 -1.71"], "next_state_found": {"method": "HSE06, with r²SCAN's change to the finer mesh in its energy", "higher_by_eV": {"HSE06": 0.13}, "net_spin_μB": 0, "structure": "One H lies between the sites, with 1 Si at 1.44 Å. A 4-fold site of C is empty, 0.74 Å from the H."}}, {"method": "HSE06, with r²SCAN's change to the finer mesh in its energy", "charge": 0, "stable_for_fermi_levels_eV": [2.06, 2.23], "net_spin_μB": 1, "structure": "One H lies between the sites, with 2 Si at 1.63 to 1.66 Å. A 4-fold site of C is empty, 0.92 Å from the H. Its largest moments, in μB, are 0.21 on Si, 0.18 on Si and 0.15 on H.", "energy_eV": {"HSE06": 240.0}, "of_which_Kumagai_Oba_correction_eV": 0, "nearest_atoms": ["H -0.01 0.46 0.01", "Si -1.14 0.75 1.14", "Si 1.15 0.74 -1.15", "Si -0.96 -1.65 -0.97", "Si 0.97 -1.65 0.96", "C -2.21 1.77 0.00", "C 0.00 1.77 2.21", "C 2.21 1.77 -0.01", "C 0.01 1.77 -2.21"]}, {"method": "HSE06, with r²SCAN's change to the finer mesh in its energy", "charge": -1, "stable_for_fermi_levels_eV": null, "net_spin_μB": 0, "structure": "One H lies between the sites, with 1 Si at 1.47 Å. A 4-fold site of C is empty, 0.78 Å from the H.", "energy_eV": {"HSE06": 242.692}, "of_which_Kumagai_Oba_correction_eV": 0.172}], "search": {"charges_tried": [-1, 0, 1, 2, 3, 4, 5], "r2SCAN_relaxations_in_the_small_cell": 358, "r2SCAN_relaxations_in_the_main_cell": 43, "HSE06_relaxations": 14}, "host_crystal": {"lattice": "relaxed in r²SCAN", "primitive_cell_Å": ["2.1781 -2.1781 0.0000", "-2.1781 0.0000 -2.1781", "2.1781 2.1781 0.0000"], "atoms_Å": ["Si 0.0000 0.0000 0.0000", "C 1.0891 -1.0891 -1.0891"], "static_permittivity_in_r2SCAN_xx_yy_zz": [9.8, 9.8, 9.8], "supercells": {"small": {"atoms": 90, "nearest_image_Å": 10.2}, "main": {"atoms": 216, "nearest_image_Å": 13.1, "matrix": [[-3, 0, 3], [-3, 0, -3], [-3, -6, -3]], "k_point": [0.23, -0.23, -0.25]}, "large": {"atoms": 512, "nearest_image_Å": 17.4}}}, "notes_on_the_results": {"notes_with_values_in_HSE06_unless_they_name_another_method": ["v_C–H_i(+3) is simply that atom on the vacancy's site."]}, "run_times": ["search of many r²SCAN relaxations, four at a time, in the small cell, 12 runs (89 to 91 atoms): 511 to 971 s each on 16 vCPUs (AMD EPYC).", "r²SCAN relaxation, in the main cell, 44 runs: 47 to 302 s each on 8 vCPUs (AMD EPYC, Intel Xeon).", "HSE06 band edges, in the primitive cell (2 atoms): 6 s on 32 vCPUs (AMD EPYC).", "r²SCAN band edges, in the primitive cell, 2 runs (2 atoms): 4 to 17 s each on 32 vCPUs (AMD EPYC).", "HSE06 relaxation, in the main cell, 15 runs: 5 to 16 s each on one H100.", "r²SCAN single point, in the main cell on 2×2×2 k-points, 20 runs: 53 to 184 s each on 16 vCPUs (AMD EPYC, Intel Xeon).", "r²SCAN single point, in the main cell, 8 runs: 30 to 72 s each on 8 vCPUs (AMD EPYC).", "r²SCAN relaxation, in the large cell, 4 runs: 6 to 11 s each on one H100."]}